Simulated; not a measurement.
{"formula": "Cu4InGa", "space_group": "C2/m", "property": "optical response and colour of a metal", "method": {"name": "r²SCAN", "program": "dft", "known_error": "In our tests on 21 metals, its reflectance near 633 nm missed the measured one by 4 percentage points in the median, but by 19 to 28 in copper, TiN and AuAl₂, and in an earlier test by 38 in VN."}, "notes": ["The spectrum is that of independent particles, without local fields or spin–orbit coupling. The free electrons' damping isn't calculated, but taken as 0.1 eV. The transitions between bands are smeared by 0.1 eV, and their lifetimes, which would smooth peaks and dips, are left out.", "A reflectance is a flat surface's at normal incidence, and the colour is that of its mirror reflection in daylight. They and ε are means over polarisations. The film is free-standing and has that mean ε, and the sunlight is AM1.5G. The sphere is far smaller than the wavelength, and a value for a range is a mean over photon energy.", "r²SCAN puts the filled d bands of Cu too high, so any transitions from them begin too low, in a true metal by some tenths of an eV.", "The lowest plasmon is taken as the first energy at which ε₁ rises through zero with an ε₂ under 2, or under 5 if that zero is sharp. The strongest peak of energy loss can lie far higher. Over 8 eV ε₁ often grazes zero, so the plasmon can be many eV wide, and another zero could have counted. Its energy hasn't been tested against measurement."], "values": {"unscreened_plasma_energy_of_free_electrons_eV": 7.27, "least_unscreened_plasma_energy_over_polarisations_eV": 6.28, "polarisation_of_plasmon_and_onset": "in the direction in which the crystal conducts best", "lowest_plasmon_eV": 12.8, "interband_onset_eV": null, "reflectance_percent": {"450 nm": 61, "550 nm": 61, "633 nm": 60, "650 nm": 61}, "permittivity_at_633_nm": {"ε1": -5.7, "ε2": 18}, "interband_ε2": {"0.5 eV": 62, "0.75 eV": 46, "1 eV": 26, "1.25 eV": 13, "1.5 eV": 10, "2 eV": 18, "3 eV": 13, "5 eV": 6.1}, "plasmonic_quality_−ε1/ε2_at_633_nm": 0.31, "colour_CIELAB": {"L*": 82, "a*": -1, "b*": 0, "C*": 1}, "sunlight_absorbed_by_an_opaque_piece_percent": 28, "daylight_through_a_10_nm_film_percent": 22, "width_of_hyperbolic_range_eV": 0.0, "absorption_of_a_small_sphere_in_water_um2_per_um3": {"400 to 700 nm": 16, "700 to 1350 nm": 4.2}, "mean_interband_ε2_from_800_to_2500_nm": 29}, "structure": {"cell": {"a": 8.485, "b": 4.153, "c": 4.87, "beta": 93.99}, "sites": [["Cu", "4i", 0.1894, 0, 0.5847], ["Cu", "4i", 0.3084, 0, 0.1079], ["In", "2a", 0, 0, 0], ["Ga", "2d", 0, 0.5, 0.5]], "relaxed_in": "r²SCAN", "starting_structure": "a calculated one from the Alexandria database"}, "ground_state": {"method": "r²SCAN", "program": "dft", "energy_above_hull_meV_per_atom": 85, "magnetic_order": "none"}, "notes_on_the_results": {"notes": ["The free electrons' plasma energy is 7.27 eV (7.8 at 24° from c, 7.6 along b and 6.3 at 20° from a). The plasmon is given for light polarised in the direction in which the crystal conducts best. With the transitions between bands, the lowest plasmon lies at 12.80 eV, where that polarisation's ε₁ rises through zero and ε₂, with the free electrons' part, is 0.95.", "Up to 8 eV, the mean ε₂ of the transitions between bands has a local peak of 19 at 2.2 eV. For light polarised in the direction in which the crystal conducts best, the ε₂ of the transitions between bands is already over 1 at 0.3 eV, the lowest energy that is looked at, so no onset is given. A clear window, in which it stays under 1 just above the plasmon, is looked for only where the plasmon lies under 5 eV.", "At 633 nm, depending on the polarisation, the reflectance runs from 59 to 63%, a contrast of 4 points.", "The absorption of a small sphere of it in water has no strong, clear peak between 0.5 and 5 eV, but rises to 88 μm² per μm³ by 5 eV. The sphere's plasmon needs ε₁ near −3.5 and a small ε₂."]}, "run_times": {"this_property": ["r²SCAN single point with independent-particle optics (6 atoms, 672 k-points, 336-point k-mesh for the optics, 79 bands, k·p interpolation between the k-points): 2.1 min on 4 vCPUs (Intel Xeon)."]}}